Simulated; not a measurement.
{"formula": "Pb2YSbO6", "space_group": "C2/m", "property": "relaxed structure and formation energy", "method": {"name": "r²SCAN", "program": "dft", "known_error": "On oxides and halides in our tests, it missed measured formation enthalpies by 0.07 eV per atom and volumes by 1% on average. Its competing phases and elements may have used one too. Put on one zero, their energies agreed within 0.13 meV per atom in nine of ten, but about one magnetic run in fifty ended in another state."}, "notes": ["A learned potential took the relaxation's first steps, and DFT finished it. No distortion of lower symmetry was looked for, except any that an order of spins or orbitals brings, so the crystal may be unstable against one.", "The values with spin–orbit coupling rest on a further run, with no atom moved. All the others leave it out. In our tests on four compounds of Pb, formation energies lay 0.12 eV per atom below measured enthalpies on average without the coupling, and 0.03 below with it.", "The hull is built from a list of measured and predicted phases of these elements, in the same method. Most of those were relaxed by a learned potential and then loosely by DFT, which in a few left the potential's cell as it was.", "In our tests the cohesive energies of 22 transition metals missed by 0.4 eV per atom on average, and a compound carries its elements' errors in proportion.", "Without spin–orbit coupling, which lowers free atoms of Tl, Pb, Bi and Po, the cohesive energy is too high.", "A label such as O1 counts that element's sites, in the structure's order.", "The formation energy is relative to fcc Pb, hcp Y (ferromagnetic in r²SCAN, unlike the real metal; the moments lower that metal by about 40 meV per Y atom), rhombohedral Sb and O₂ molecules.", "A real form can lie above another if it is made at high pressure or temperature. DFT can also misrank two forms, as r²SCAN puts rutile above anatase, and hcp Co above bcc.", "The gap in r²SCAN is typically 20 to 30% too narrow, by our tests.", "With spin–orbit coupling a gap in r²SCAN is usually too narrow, so it needn't be nearer the real one than the gap without."], "values": {"formation_energy_eV_per_atom": -2.058, "energy_above_hull_meV_per_atom": 21, "cohesive_energy_eV_per_atom": 4.99, "band_gap_eV": 2.74, "gap_is_direct": false, "least_direct_gap_eV": 2.86, "density_g_per_cm3": 8.35, "volume_Å3_per_atom": 14.34, "magnetic_order": "none", "formation_energy_with_spin_orbit_eV_per_atom": -1.989, "band_gap_with_spin_orbit_eV": 2.42, "least_direct_gap_with_spin_orbit_eV": 2.55, "dimensions_of_bonding": 3, "is_polar": false, "nearest_neighbours_Å": {"Sb–O": 1.98, "Y–O": 2.23, "Pb–O": 2.57}, "neighbours": {"Pb": "7 O at 2.57 to 2.98 Å [3 more O at 3.20 to 3.27 Å]", "Y": "6 O (2 at 2.23 and 4 at 2.25 Å) [YO₆ octahedron, angles 85 to 95°]", "Sb": "6 O (2 at 1.98 and 4 at 2.00 Å) [SbO₆ octahedron]", "O1": "1 Sb at 1.98 Å, 1 Y at 2.23 Å and 3 Pb (1 at 2.69 and 2 at 2.98 Å)", "O2": "1 Sb at 2.00 Å, 1 Y at 2.25 Å and 2 Pb at 2.57 and 2.62 Å"}, "shortest_distances_of_other_pairs_Å": {"Pb–Sb": 3.49, "Pb–Y": 3.53, "Pb–Pb": 3.98}, "lowest_mixture_of_other_formulas": [{"formula": "Pb14Sb10O39", "space_group": "Amm2", "share_of_atoms": 0.42, "formation_energy_eV_per_atom": -1.483, "structure_is_by_analogy": true}, {"formula": "Y3SbO7", "space_group": "Cmcm", "share_of_atoms": 0.367, "formation_energy_eV_per_atom": -3.247, "structure_is_from": "the Materials Project"}, {"formula": "PbO", "space_group": "P4/nmm", "share_of_atoms": 0.213, "formation_energy_eV_per_atom": -1.248, "structure_is_from": "the Materials Project"}], "energy_above_that_mixture_meV_per_atom": 21}, "measured": ["Measured on YSbPb2O6 (C2/c): volume 14.33 Å³/atom (300 K, diffraction)."], "structure": {"cell": {"a": 10.034, "b": 5.853, "c": 5.955, "beta": 124.88}, "sites": [["Pb", "4i", 0.2452, 0, 0.7221], ["Y", "2a", 0, 0, 0], ["Sb", "2d", 0, 0.5, 0.5], ["O", "4i", 0.267, 0, 0.1945], ["O", "8j", 0.0478, 0.2604, 0.3161]], "relaxed_in": "r²SCAN", "before_relaxation": {"source": "a calculated one from the Materials Project", "space_group": "C2/m", "cell": {"a": 10.178, "b": 5.912, "c": 6.006, "beta": 125.12}, "sites": [["Pb", "4i", 0.246, 0, 0.7272], ["Y", "2a", 0, 0, 0], ["Sb", "2d", 0, 0.5, 0.5], ["O", "4i", 0.2661, 0, 0.1911], ["O", "8j", 0.0463, 0.2597, 0.3149]]}}, "notes_on_the_results": {"notes": ["Through its 7 O, Pb shares edges with 4 Pb, 3 Y and 3 Sb, and corners with 2 Pb, 1 Y and 1 Sb. Through its 6 O, Y shares edges with 6 Pb, and corners with 2 Pb and 6 Sb. Through its 6 O, Sb shares edges with 6 Pb, and corners with 2 Pb and 6 Y.", "Another structure of this formula, a measured one (COD 4338415) in space group C2/c, lies 9 meV per atom below the crystal. That structure has a formation energy of −2.068 eV per atom and 14.5 Å³ per atom, and is listed with 20 atoms in its primitive cell. On its own mesh of k-points, that structure's gap is 3.3 eV in r²SCAN.", "The relaxed crystal is itself among the listed phases, one from the Materials Project, and the Materials Project or the COD lists a sample in its space group.", "No moments survive from a start with parallel spins.", "The band gap is indirect, from the zone-boundary point k = (0.5, 0.5, −0.5) to the zone-boundary point k = (1, 0, 0). The least direct gap lies at the zone-boundary point k = (1, 0, 0). Here k is in the reciprocal axes of the conventional cell."]}, "run_times": {"relaxation_and_ground_state": ["The learned potential PET-MAD, first guess at the structure, which DFT may not use (10 atoms): 16 s on 4 vCPUs (AMD EPYC).", "r²SCAN single point, 3 runs (10 atoms): from 4 s (48 k-points) to 15 s (294 k-points) on 4 vCPUs (AMD EPYC), summing to 30 s.", "r²SCAN relaxation (10 atoms, 4×4×4 k-mesh, 5 steps): 13 s on 4 vCPUs (AMD EPYC).", "r²SCAN single point with band energies, 2 runs (10 atoms, 4×4×4 k-mesh): 12 s (bands at 46 k-points) and 19 s (bands at 136 k-points) on 4 vCPUs (AMD EPYC).", "r²SCAN+SOC single point with band energies, 2 runs (10 atoms, 48 k-points): 11 s (bands at 12 k-points) and 11 s (with a search for the band edges over many further k-points) on 16 vCPUs (AMD EPYC).", "Together these used 12 vCPU-minutes."]}}